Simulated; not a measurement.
{"material": "amorphous HfO₂", "defect": "Lu in place of Hf", "method": "These results are calculated by density functional theory, in the hybrid HSE06 unless a key names another functional. The film is modelled by 6 periodic cells, with no surface, which were chosen from 12 for a low energy and a wide gap. First the learned potential PET-MAD-S 1.6 quenched them from the melt at about 70 K/ps, with springs to keep hot anions from pairing. r²SCAN then aged each by keeping whichever of over 100 local disturbances lowered it, and r²SCAN+rVV10 relaxed it to zero stress. Plain r²SCAN then relaxed its atoms once more. Each site is a random Hf atom of a cell. The film only relaxes about the defect, and isn't melted or annealed with it, so an impurity that was there during growth may be bonded otherwise. Our plane-wave PAW DFT code relaxed each charge at fixed volume and spin, first in r²SCAN (500 eV) from distorted starts and from the neighbouring charges' structures, and then in HSE06 (450 eV) from the best of those, at Γ. Spin–orbit coupling and zero-point motion are left out. Charged cells have Kumagai and Oba's correction, and vertical levels that of Gake et al., both in our own code, with the film's dielectric constants from perturbation theory in r²SCAN, at Γ in one to three of its cells.", "known_error": "In our tests, mostly on vacancies, H and main-group guests in oxides and nitrides, a site's thermodynamic level in HSE06 moved by 0.05 eV in VASP at the same structures (root mean square), by 0.2 in a cell four times as large, and by 0.2 with 60% more starts, which moved a mean of six sites by 0.1. Most hardly moved, and a few by 1 eV or more. Those starts moved HSE06's vertical levels by 0.4 eV, and formation energies in both HSE06 and r²SCAN by 0.2, apart from two sites in Si₃N₄. Where we compared them, HSE06's gaps of such cells lay from about 1.5 eV under measured ones (SiO₂ and AlN) to about 1 over (Nb₂O₅), so whether a level near an edge is in a real film's gap isn't settled.", "check_against_measurements": "In HSE06, eleven vertical levels in amorphous oxides were 0.9 eV from measured absorption, photoemission and detrapping energies (root mean square), which misses our bar of 0.6, though an absorption also has the attraction that these leave out. The error in a change was 1.2 eV, against 2.1 for predicting none. HSE06's thermodynamic levels in two silicate glasses failed against redox potentials in melts: under 80% of pairs were in order, and changes were worse than predicting none. A melt compensates each charge and these cells don't, and the errors follow the defect's charge, by about 1 eV for each unit.", "definitions": "A level is the Fermi level at which two relaxed charges are equal in energy, whatever barrier lies between them. A vertical level keeps the atoms of its first charge, and has no attraction between electron and hole. Each method's edges are its own highest filled and lowest empty levels of the same cell with nothing added. They can be tail states, and they and the film's own traps can lie on the miscoordinated atoms that a fast quench leaves. U is the level at which a charge gains an electron less that at which it loses one. It is given only at sites where every carrier is on or beside the defect, and the spin on the Lu changes in both steps with no bond between anions made or broken, so its mean needn't be the difference of the mean levels. A carrier counts as spread if under about half of it lies in a sphere of 15 atoms' volume. So small a cell can't hold a shallow, hydrogen-like state. A state with no unpaired electron is spin-restricted. Each method has its own state of each charge, which is the lowest that it found, except that one with a spread carrier has to be 0.7 eV lower to count, and one with a carrier trapped elsewhere 0.5 eV. Charges that weren't tried can be lower, as the film itself can trap further carriers. A bond is any contact within 0.45 Å of the covalent radii's sum that no third atom bridges at over 80°. Formation energies have the Fermi level at the method's own valence edge, and exchange atoms with hcp Lu and hcp Hf. They leave out what the glass itself gained, where undoing the defect shows a gain. If the Lu held all the change, its formal valence would be the charge plus 4. An atom's spin or share is that in its Voronoi cell.", "charges_tried": ["0", "−1"], "site": "5 of 6", "place_angstrom": [2.32, 7.56, 9.04], "bonds_of_the_Hf_that_was_there_in_r2scan": "O at 2.02, O at 2.04, O at 2.06, O at 2.13, O at 2.16, O at 2.27, O at 2.37 Å", "the_host_cells_atoms_by_number_of_bonds_in_r2scan": {"Hf": {"5": 1, "6": 17, "7": 16, "8": 1, "9": 1}, "O": {"2": 2, "3": 48, "4": 22}}, "structure_before_relaxing_made_from_the_r2scan_host": {"lattice_angstrom": [[11.121, 0.202, -0.323], [0.203, 11.042, -0.149], [-0.323, -0.149, 10.817]], "positions_angstrom": {"Hf1": [4.98, 5.27, 3.17], "Hf2": [10.66, 5.91, 9.07], "Hf3": [10.78, 9.32, 4.62], "Hf4": [8.72, 0.39, 9.89], "Hf5": [1.1, 0.61, 3.82], "Hf6": [5.89, 2.84, 9.09], "Hf7": [9.4, 3.11, 7.99], "Hf8": [2.0, 3.44, 8.98], "Hf9": [10.93, 4.09, 4.29], "Hf10": [3.6, 10.79, 1.56], "Hf11": [7.27, 9.58, 3.83], "Hf12": [7.41, 6.51, 8.43], "Hf13": [3.95, 2.83, 0.96], "Hf14": [3.06, 3.45, 5.33], "Hf15": [5.07, 8.08, 0.46], "Hf16": [4.77, 7.04, 6.09], "Hf17": [9.9, 5.91, 1.85], "Hf18": [1.32, 6.04, 6.31], "Hf19": [1.15, 1.34, 0.29], "Hf20": [9.69, 2.65, 1.61], "Hf21": [2.74, 8.35, 3.7], "Hf22": [10.43, 8.99, 8.41], "Hf23": [6.66, 0.23, 1.15], "Hf24": [2.11, 5.66, 0.87], "Hf25": [8.87, 1.4, 5.24], "Hf26": [3.83, 10.67, 5.91], "Hf27": [0.79, 0.04, 7.75], "Hf28": [7.2, 9.42, 6.94], "Hf29": [5.41, 1.33, 4.02], "Hf30": [8.52, 8.48, 0.38], "Hf31": [6.93, 5.32, 0.62], "Hf32": [4.43, 10.72, 9.2], "Hf33": [6.43, 3.91, 5.71], "Hf34": [0.59, 8.79, 1.26], "Hf35": [8.18, 6.65, 5.09], "O36": [8.67, 4.35, 1.07], "O37": [10.14, 7.97, 1.64], "O38": [5.57, 1.1, 10.1], "O39": [9.6, 5.77, 3.84], "O40": [1.12, 7.64, 5.08], "O41": [0.56, 7.69, 10.29], "O42": [5.56, 6.47, 1.66], "O43": [5.19, 10.17, 0.38], "O44": [9.01, 8.42, 4.2], "O45": [1.25, 2.38, 4.8], "O46": [3.94, 3.25, 9.78], "O47": [5.96, 7.8, 7.59], "O48": [0.91, 9.47, 3.23], "O49": [6.46, 4.76, 9.46], "O50": [1.7, 5.43, 9.55], "O51": [2.92, 0.15, 7.9], "O52": [0.31, 6.98, 7.92], "O53": [10.58, -0.02, 9.11], "O54": [3.12, 10.57, 3.61], "O55": [3.07, 6.75, 7.3], "O56": [9.07, 7.45, 9.44], "O57": [3.5, 6.95, 0.02], "O58": [9.49, 2.67, 3.74], "O59": [3.82, 1.52, 5.39], "O60": [0.0, 3.83, 8.78], "O61": [4.81, 3.33, 3.99], "O62": [5.56, 10.47, 4.6], "O63": [1.73, 7.18, 2.15], "O64": [0.06, 5.55, 0.54], "O65": [4.97, 1.23, 2.02], "O66": [7.13, 9.21, 1.81], "O67": [4.55, 5.03, 5.66], "O68": [10.21, 1.58, 6.78], "O69": [8.44, 3.38, 6.28], "O70": [6.57, 8.01, 5.03], "O71": [6.51, 7.24, 10.26], "O72": [10.36, 2.31, -0.39], "O73": [5.53, 10.49, 7.42], "O74": [10.8, 5.14, 6.0], "O75": [7.87, 2.03, 8.84], "O76": [2.0, 3.34, 0.27], "O77": [7.16, 0.42, 3.14], "O78": [8.53, 7.67, 6.91], "O79": [7.39, 10.06, 10.35], "O80": [1.75, 4.89, 4.66], "O81": [3.7, 8.69, 5.56], "O82": [8.36, -1.0, 8.35], "O83": [6.99, 5.67, 6.59], "O84": [2.42, 1.56, 2.18], "O85": [3.38, 4.58, 2.01], "O86": [4.05, 6.82, 4.01], "O87": [1.18, 1.61, 9.02], "O88": [6.84, 5.29, 4.09], "O89": [5.77, 3.83, 1.31], "O90": [3.92, 8.78, 2.04], "O91": [2.39, 3.99, 7.09], "O92": [8.87, 5.04, 8.53], "O93": [8.27, 1.39, 0.86], "O94": [10.12, 9.84, -0.04], "O95": [8.08, 10.58, 5.48], "O96": [11.11, 1.24, 1.8], "O97": [1.44, 9.28, 8.47], "O98": [1.82, 10.35, 0.72], "O99": [5.49, 3.0, 7.24], "O100": [10.67, 9.74, 6.53], "O101": [1.69, 10.79, 5.66], "O102": [6.91, 2.06, 5.01], "O103": [10.45, 11.26, 4.11], "O104": [3.31, 0.96, -0.1], "O105": [8.13, 6.72, 1.45], "O106": [3.96, 8.71, 9.39], "O107": [11.02, 4.19, 2.27], "Lu108": [2.32, 7.56, 9.04]}}, "gap_in_hse06_ev": 5.72, "gap_in_r2scan_ev": 4.56, "levels": [{"charges": "0/−1", "above_valence_edge_in_hse06_ev": 1.01, "below_conduction_edge_in_hse06_ev": 4.7, "above_valence_edge_in_r2scan_ev": 0.34, "notes_on_hse06": ["Here the spin changes on the atoms beside the Lu, and hardly on the Lu itself."]}], "vertical_levels": [{"from_charge": "0", "to_charge": "−1", "above_valence_edge_in_hse06_ev": 2.79, "below_conduction_edge_in_hse06_ev": 2.92}], "states_in_hse06": [{"charge": "0", "unpaired_electrons": 1, "carriers": "on or beside the defect", "lowest_of_the_charges_tried_at_fermi_levels": "below 1.01 eV", "formation_energy_in_r2scan_ev": 2.38, "bonds_of_the_added_Lu": "O at 2.12, O at 2.16, O at 2.21, O at 2.23, O at 2.24, O at 2.25, O at 2.49 Å", "atoms_with_most_spin": [{"atom": "O97", "spin": 0.68, "from_the_added_atom_angstrom": 2.2, "bonds": "Hf at 2.08, Lu at 2.23, Hf at 2.25 Å"}, {"atom": "O100", "spin": 0.28, "from_the_added_atom_angstrom": 4.1, "bonds": "Hf at 2.01, Hf at 2.06, Hf at 2.28 Å"}], "other_minima": [{"uncorrected_energy_over_this_in_hse06_ev": 0.09, "unpaired_electrons": 1, "carriers": "some trapped elsewhere in the film"}, {"uncorrected_energy_over_this_in_hse06_ev": 0.11, "unpaired_electrons": 1}], "unpaired_electrons_tried_in_either_method": [1], "starts": {"HSE06": 3, "r²SCAN": 13}, "largest_force_ev_per_angstrom": 0.044, "relaxed_positions_of_atoms_that_moved_over_0.15_angstrom": {"Hf22": [10.32, 8.92, 8.32], "O41": [0.47, 7.79, 10.19], "O52": [0.19, 6.91, 7.87], "O55": [3.03, 6.62, 7.13], "O91": [2.43, 3.83, 7.11], "O97": [1.32, 9.21, 8.09]}}, {"charge": "−1", "unpaired_electrons": 0, "lowest_of_the_charges_tried_at_fermi_levels": "above 1.01 eV", "formation_energy_in_r2scan_ev": 2.72, "correction_included_in_hse06_ev": 0.1, "bonds_of_the_added_Lu": "O at 2.15, O at 2.18, O at 2.19, O at 2.20, O at 2.24, O at 2.38, O at 2.49 Å", "unpaired_electrons_tried_in_either_method": [0], "starts": {"HSE06": 1, "r²SCAN": 8}, "largest_force_ev_per_angstrom": 0.033, "relaxed_positions_of_atoms_that_moved_over_0.15_angstrom": {"Hf3": [10.69, 9.16, 4.4], "Hf4": [8.61, 0.64, 9.65], "Hf7": [9.39, 3.52, 7.48], "Hf8": [1.91, 3.31, 9.01], "Hf9": [10.72, 3.86, 4.46], "Hf11": [7.23, 9.41, 3.8], "Hf12": [7.28, 6.6, 8.43], "Hf18": [1.14, 6.07, 6.28], "Hf19": [1.23, 1.36, 0.42], "Hf22": [10.14, 9.01, 8.2], "Hf25": [8.77, 1.14, 4.87], "Hf28": [6.97, 9.4, 6.82], "Hf30": [8.67, 8.53, 0.35], "Hf33": [6.3, 3.98, 5.64], "Hf34": [0.72, 8.78, 1.13], "Hf35": [8.13, 6.45, 5.17], "O37": [10.24, 8.1, 1.66], "O38": [5.76, 1.06, 9.92], "O39": [9.74, 5.77, 4.01], "O41": [0.75, 7.33, 10.49], "O43": [5.34, 10.22, 0.39], "O44": [8.91, 8.23, 4.13], "O47": [5.81, 7.9, 7.64], "O50": [1.65, 5.29, 9.46], "O51": [2.85, -0.02, 7.93], "O52": [0.12, 6.96, 7.93], "O53": [10.09, 0.17, 8.41], "O55": [2.92, 6.59, 7.09], "O57": [3.67, 6.8, -0.05], "O58": [9.25, 2.59, 3.55], "O60": [-0.17, 3.69, 8.98], "O61": [4.97, 3.29, 3.94], "O67": [4.38, 4.97, 5.46], "O68": [10.01, 2.12, 6.09], "O69": [8.34, 4.35, 5.88], "O72": [10.4, 2.02, -0.33], "O73": [5.45, 10.6, 7.34], "O74": [10.84, 4.81, 6.27], "O75": [7.98, 2.32, 8.57], "O77": [7.3, 0.43, 3.23], "O79": [7.7, 10.2, 10.52], "O80": [1.57, 4.81, 4.8], "O82": [8.03, -1.09, 8.33], "O83": [6.48, 5.79, 6.66], "O87": [1.13, 1.43, 9.12], "O91": [2.46, 3.5, 7.12], "O92": [8.82, 5.22, 8.4], "O93": [8.14, 1.67, 0.75], "O94": [10.39, 9.75, -0.42], "O95": [8.12, 10.4, 5.38], "O97": [1.1, 9.31, 8.66], "O100": [10.66, 9.61, 6.29], "O102": [6.95, 2.06, 5.26], "O103": [10.46, 11.11, 3.91], "O107": [10.95, 4.14, 2.42]}}]}